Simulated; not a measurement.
{"film": "amorphous ZrSiO₄", "gas": "H₂", "method": "Plane-wave PAW DFT in VASP 6.6.1, at Γ, in fixed periodic cells with one neutral molecule or atom of the gas. The learned potential PET-MAD-S 1.6, with D3, proposed the sites and paths, and chose the optimiser's steps. Any structure here was then relaxed on r²SCAN+rVV10's own forces, with a cutoff of 400 eV and VASP's standard PAW datasets for most non-metals. Those settings also gave the vibrations, and leave multiple bonds such as N₂'s about 1% too long. Energies are single points at those structures, with more accurate datasets and a cutoff of 600 eV, in r²SCAN+rVV10, rev-vdW-DF2, PBE0-D3(BJ) and r²SCAN. The last lacks long-range dispersion, and any of them may prefer another site or path than the first's. Spin is assumed to be absent. Energies have no zero-point or thermal term, unless they say so.", "cells": "The film is modelled by 6 periodic cells, with no surface, which were chosen from 8 for a low energy, a wide gap and few dangling bonds. First the learned potential PET-MAD-S 1.6 quenched them from the melt at a median of about 70 K/ps, with springs to keep hot anions from pairing. r²SCAN, in an earlier build of our DFT code, then aged each by keeping whichever of over 100 local disturbances lowered it, and r²SCAN+rVV10 relaxed it to zero stress. This case tried 5 of them, with their atoms relaxed again in VASP.", "check_against_measurements": "This case has no verdict of its own. r²SCAN+rVV10's medians, with zero-point energy, were compared with measurements by marks that were set beforehand. For He, Ne, H₂, O₂, Ar and N₂ in plain, melt-quenched amorphous SiO₂ they're 0.07 eV from silica glass's heats of solution on average, and five bind too strongly. That passes the mark of 0.1 eV, but is 64% of their mean size, so it shows little more than that they're small. SiO₂ of ordinary density that was built by bond switching does the same.", "known_errors": "These are in r²SCAN+rVV10, with percentages of the values' mean size. A case's cells scatter by 0.12 eV (33%) on average, as a standard deviation, so a median of five is itself rough. In cells of 22 films, nearly all of light elements, eight k-points, relaxing at the final settings, or single points in a second code (our DFT code) each moved the value by at most 0.006 eV (under 2%) on average, as did eight copies of the cell with one molecule, in the learned potential. A harder search from another seed found a site more than 0.05 eV lower in 1 of 30 cells, by 0.38 eV (57% of that one).", "film_alone": {"atoms_in_a_cell": {"O": 72, "Si": 18, "Zr": 18}, "density_g_per_cm3": 3.84, "median_gap_at_Γ_eV": {"r²SCAN+rVV10": 4.34, "rev-vdW-DF2": 3.85, "PBE0-D3(BJ)": 6.26, "r²SCAN": 4.35}}, "definitions": "A cell's energy of solution is that of moving one molecule or atom from the vacuum to the lowest site found in that cell, and is negative where it binds. The gas has to stay whole, with no new covalent bond, though it may bind to a metal's ion, and H₂O, NH₃, HF and H₂ to any cation. The potential relaxed it from dozens of starts in each cell, and r²SCAN+rVV10 from the lowest few of those. A real film also has rare sites that cells so small lack, which could hold the first of a gas more tightly. The gas's vibrations are harmonic, with the film held. One whose force constant is negative or under 0.05 eV/Å² is listed as soft, and is raised to that wherever it's used. The film's strain energy is that of its atoms as they stand, with the gas taken away, minus the relaxed film's. Two of the film's atoms count as bonded up to 0.33 Å beyond their covalent radii's sum, but not a metal to a metal, Si or Ge, nor two cations that only share an edge. A bond is listed as broken or made only if their distance also changes by more than 0.5 Å.", "cells_with_a_value": 5, "free_gas_in_r²SCAN+rVV10": {"bonds_Å": [0.742], "wavenumbers_per_cm": [4400]}, "median_energy_of_solution_eV": {"r²SCAN+rVV10": -0.09, "rev-vdW-DF2": -0.04, "PBE0-D3(BJ)": -0.15, "r²SCAN": 0.02}, "methods_with_dispersion_agree": {"on_the_sign": true, "spread_eV": 0.11, "as_a_percent_of_r²SCAN+rVV10's": 122}, "r²SCAN+rVV10's_median_with_the_gas's_zero-point_energy_eV": 0.01, "by_cell": {"cell 1": {"energy_above_the_free_gas_eV": {"r²SCAN+rVV10": -0.09, "rev-vdW-DF2": -0.04, "PBE0-D3(BJ)": -0.11, "r²SCAN": 0.03}, "r²SCAN+rVV10": {"zero-point_energy_above_the_free_gas's_eV": 0.1, "gas's_wavenumbers_per_cm": [200, 270, 310, 440, 480, 4340], "gas's_bonds_Å": [0.747], "nearest_contacts_Å": "H···O 2.43, H···O 2.53, H···O 2.60, H···O 2.63, H···Si 2.80, H···O 2.83", "gas's_Bader_charge": 0.0, "from_its_centre_to_the_untouched_film's_nearest_atom_Å": 2.55, "film's_largest_move_Å": "O 0.09", "film's_strain_energy_eV": 0.01, "film's_bonds_changed": "none", "gas's_atoms_from_its_centre_Å": "H 0.11 0.27 -0.23; H -0.11 -0.27 0.23", "film's_atoms_within_4_Å_of_that_centre": "O 0.77 -2.52 -0.06; O -1.61 1.54 -1.72; Si -0.85 2.20 1.57; O 0.28 2.76 0.60; O 1.86 1.65 -1.43; O -0.14 1.21 2.65; O -2.19 1.73 0.85; Si 2.25 -1.90 -0.22; O -2.16 -1.44 -1.57; O 2.61 -0.79 -1.41; O 2.83 -1.15 1.10; Si -2.79 1.71 -0.66; O -3.05 -1.12 1.26; O -0.08 -1.47 -3.32; Zr 3.60 0.84 -0.42; Si 1.28 2.00 -2.90; O -1.01 -1.98 3.07; Si -1.40 -2.22 -2.75; O 0.05 1.27 -3.64; Si -2.32 -2.29 2.08; O -1.88 -3.36 0.91"}}, "cell 2": {"energy_above_the_free_gas_eV": {"r²SCAN+rVV10": -0.13, "rev-vdW-DF2": -0.12, "PBE0-D3(BJ)": -0.16, "r²SCAN": -0.03}, "r²SCAN+rVV10": {"zero-point_energy_above_the_free_gas's_eV": 0.07, "gas's_wavenumbers_per_cm": [140, 200, 230, 270, 340, 4350], "gas's_bonds_Å": [0.747], "nearest_contacts_Å": "H···O 2.61, H···O 2.79, H···O 2.84, H···O 2.86, H···O 2.95, H···Si 2.98", "gas's_Bader_charge": 0.01, "from_its_centre_to_the_untouched_film's_nearest_atom_Å": 2.81, "film's_largest_move_Å": "O 0.03", "film's_strain_energy_eV": 0.0, "film's_bonds_changed": "none", "gas's_atoms_from_its_centre_Å": "H -0.37 -0.01 0.00; H 0.37 0.01 0.00", "film's_atoms_within_4_Å_of_that_centre": "O 1.79 -2.18 0.18; O -0.71 2.68 0.92; O -1.54 0.77 -2.47; Si 1.09 -2.38 1.63; O 1.14 -1.12 2.66; O -2.71 0.50 1.45; O 2.13 2.34 0.42; O 0.94 1.89 -2.44; O -0.39 -2.95 1.41; O -0.44 1.22 3.13; Si -0.46 1.75 -3.17; Zr 0.73 2.85 2.19; O 3.31 -0.64 -1.53; Zr -2.28 2.35 2.08; O 3.78 0.31 0.88; Si -3.24 -0.88 2.05; O -2.04 -1.51 3.05"}}, "cell 3": {"energy_above_the_free_gas_eV": {"r²SCAN+rVV10": -0.06, "rev-vdW-DF2": 0.02, "PBE0-D3(BJ)": -0.15, "r²SCAN": 0.05}, "r²SCAN+rVV10": {"zero-point_energy_above_the_free_gas's_eV": 0.12, "gas's_wavenumbers_per_cm": [170, 320, 390, 580, 650, 4230], "gas's_bonds_Å": [0.753], "nearest_contacts_Å": "H···O 2.07, H···O 2.24, H···O 2.52, H···Zr 2.64, H···O 2.69, H···O 2.71", "gas's_Bader_charge": -0.01, "from_its_centre_to_the_untouched_film's_nearest_atom_Å": 2.33, "film's_largest_move_Å": "Zr 0.19", "film's_strain_energy_eV": 0.06, "film's_bonds_changed": "none", "gas's_atoms_from_its_centre_Å": "H 0.13 0.03 0.35; H -0.13 -0.03 -0.35", "film's_atoms_within_4_Å_of_that_centre": "O -0.12 -0.08 -2.42; O 1.30 0.52 2.19; Zr -0.87 -2.46 0.38; O -1.81 -1.70 -1.19; O -1.46 -1.35 2.03; O 0.90 -2.29 1.52; O 0.06 2.81 1.23; O 2.85 1.34 -0.55; Zr 0.30 -0.99 3.10; O -2.32 2.40 0.29; Zr -0.27 -2.03 -2.73; O 0.32 -3.20 -1.17; Si -1.35 0.63 -3.19; O -2.29 1.53 -2.25; Zr 3.26 0.73 1.50; Si -1.02 3.52 0.28; O 1.42 2.55 -2.60; Si 2.53 2.70 -1.42"}}, "cell 4": {"energy_above_the_free_gas_eV": {"r²SCAN+rVV10": -0.13, "rev-vdW-DF2": -0.13, "PBE0-D3(BJ)": -0.16, "r²SCAN": -0.02}, "r²SCAN+rVV10": {"zero-point_energy_above_the_free_gas's_eV": 0.07, "gas's_wavenumbers_per_cm": [150, 180, 240, 290, 360, 4350], "gas's_bonds_Å": [0.747], "nearest_contacts_Å": "H···O 2.47, H···O 2.69, H···O 2.83, H···O 2.91, H···O 3.06, H···O 3.17", "gas's_Bader_charge": 0.0, "from_its_centre_to_the_untouched_film's_nearest_atom_Å": 2.79, "film's_largest_move_Å": "O 0.06", "film's_strain_energy_eV": 0.01, "film's_bonds_changed": "none", "gas's_atoms_from_its_centre_Å": "H 0.21 0.26 0.17; H -0.21 -0.26 -0.17", "film's_atoms_within_4_Å_of_that_centre": "O -1.00 -1.56 -2.12; O -0.97 1.05 2.46; O 3.00 -0.07 0.50; O 1.36 -0.55 -2.78; O -2.59 1.81 -0.47; O 0.14 3.17 0.38; O 0.07 2.24 -2.40; O 1.46 -2.73 1.14; Zr -2.69 1.24 1.59; O -3.25 -0.58 0.78; Si -0.11 -0.96 -3.33; O 2.61 1.81 -1.47; Zr -1.18 3.26 -1.07; Si 3.51 1.25 -0.26; O -0.98 -3.29 1.56; Zr 3.25 -2.00 0.82"}}, "cell 5": {"energy_above_the_free_gas_eV": {"r²SCAN+rVV10": -0.09, "rev-vdW-DF2": 0.0, "PBE0-D3(BJ)": -0.11, "r²SCAN": 0.02}, "r²SCAN+rVV10": {"zero-point_energy_above_the_free_gas's_eV": 0.13, "gas's_wavenumbers_per_cm": [200, 300, 430, 520, 750, 4260], "gas's_bonds_Å": [0.752], "nearest_contacts_Å": "H···O 2.34, H···Zr 2.52, H···O 2.56, H···O 2.57, H···O 2.61, H···O 2.64", "gas's_Bader_charge": 0.01, "from_its_centre_to_the_untouched_film's_nearest_atom_Å": 2.52, "film's_largest_move_Å": "O 0.07", "film's_strain_energy_eV": 0.03, "film's_bonds_changed": "none", "gas's_atoms_from_its_centre_Å": "H -0.29 0.16 0.17; H 0.29 -0.16 -0.17", "film's_atoms_within_4_Å_of_that_centre": "Zr -0.46 -2.07 1.33; O 1.20 -2.28 0.27; O -2.15 -1.23 -0.91; O 0.02 -0.67 2.62; O -0.71 2.31 -1.30; O 1.48 2.40 0.20; O 2.39 0.43 -1.54; Si 0.01 2.98 -0.02; O -0.86 2.72 1.33; Zr 3.23 1.56 -0.11; Si -2.08 -1.49 -2.52; O -2.61 -2.24 1.33; Si -3.44 -1.55 0.10; O -0.84 -2.39 -2.95; Zr -1.95 1.96 -2.74; O -2.00 -0.09 -3.43; O 3.81 0.11 1.13; Si 2.50 0.16 -3.11"}}}, "run_times": ["r²SCAN+rVV10 relaxation and vibrations of the free gas, in VASP (2 atoms): 198 s on 16 vCPUs (AMD EPYC).", "single points in r²SCAN+rVV10, then rev-vdW-DF2, then r²SCAN, then PBE0-D3(BJ), in VASP, 16 runs (2 to 110 atoms): 162 to 3,553 s each on 16 vCPUs (AMD EPYC, Intel Xeon).", "r²SCAN+rVV10 relaxation of the film alone, in VASP, 8 runs (108 atoms): 250 to 868 s each on 16 vCPUs (AMD EPYC, Intel Xeon).", "the search for sites and paths with the learned potential PET-MAD-S 1.6, 5 runs (110 atoms): 2,767 to 5,408 s each on 16 vCPUs (AMD EPYC, Intel Xeon).", "r²SCAN+rVV10 relaxation of the gas at a site, in VASP, 20 runs (110 atoms): 212 to 631 s each on 16 vCPUs (AMD EPYC, Intel Xeon).", "r²SCAN+rVV10 search for the saddle at a top, in VASP, 42 runs (110 atoms): 348 to 2,987 s each on 16 vCPUs (AMD EPYC, Intel Xeon).", "r²SCAN+rVV10 relaxations from both sides of the highest top, in VASP, 5 runs (110 atoms): 1,355 to 2,358 s each on 16 vCPUs (AMD EPYC, Intel Xeon).", "single points in r²SCAN+rVV10, in VASP, 10 runs (108 atoms): 301 to 562 s each on 16 vCPUs (AMD EPYC, Intel Xeon).", "r²SCAN+rVV10 vibrations of the gas in the held film, in VASP, 10 runs (110 atoms): 618 to 1,240 s each on 16 vCPUs (AMD EPYC, Intel Xeon)."]}